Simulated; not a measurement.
{"formula": "Sc6AgIn3", "space_group": "P2_1/m", "property": "Bader charges", "method": {"name": "r²SCAN, with Bader's analysis of the density", "program": "our DFT code", "known_error": "In our tests on over 100 crystals, our DFT code's and VASP's mean charges of an element differed by 0.01 e in the median, and by about 0.3 e at most, in perchlorates, where our DFT code's match a calculation with all the electrons."}, "notes": ["Sites are numbered by element in the order of the structure's list, and are given only where an element's atoms differ by 0.05 e or more.", "A Bader charge is not an oxidation state: in a salt it's usually smaller, and in an alloy it also counts how the atoms share the space.", "Our own script averages the atoms' charges, and gives any maximum of the density on a bond between two like atoms of a non-metal or metalloid to those atoms.", "Electrons between the atoms, as in an electride, count as an atom's unless the density has a maximum there.", "The remaining notes are on the crystal's structure and ground state.", "r²SCAN can give a metal moments that are too large, or that the real one lacks, and can choose the wrong order."], "values": {"mean_charges_e": {"Sc": 1.25, "Ag": -2.19, "In": -1.77}, "charges_of_unlike_sites_e": {"Sc1": 1.26, "Sc2": 1.39, "Sc3": 1.03, "Sc4": 1.2, "Sc5": 1.36, "Sc6": 1.28, "In1": -1.53, "In2": -2.21, "In3": -1.59}, "mean_basin_volumes_Å3": {"Sc": 14.3, "Ag": 33.8, "In": 34.8}}, "structure": {"cell": {"a": 8.614, "b": 5.04, "c": 10.896, "beta": 108.88}, "sites": [["Sc", "2e", 0.0441, 0.25, 0.4181], ["Sc", "2e", 0.2639, 0.25, 0.0074], ["Sc", "2e", 0.3601, 0.25, 0.3295], ["Sc", "2e", 0.4132, 0.25, 0.6262], ["Sc", "2e", 0.6516, 0.25, 0.1979], ["Sc", "2e", 0.8299, 0.25, 0.8253], ["Ag", "2e", 0.5433, 0.25, 0.8946], ["In", "2e", 0.1242, 0.25, 0.717], ["In", "2e", 0.7225, 0.25, 0.5253], ["In", "2e", 0.9714, 0.25, 0.1198]], "relaxed_in": "r²SCAN", "starting_structure": "a calculated one from the Alexandria database"}, "ground_state": {"method": "r²SCAN", "program": "our DFT code", "energy_above_hull_meV_per_atom": 66, "magnetic_order": "antiferromagnetic"}, "run_times": {"this_property": ["Our DFT code, r²SCAN single point with Bader charges (40 atoms, 100 k-points, spin-polarised): 8.2 min on 16 vCPUs (Intel Xeon)."]}}